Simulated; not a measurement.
{"formula": "Zn3BeO4", "space_group": "Pmn2_1", "property": "point defect", "of": {"defect": "Zn on Be's site"}, "method": {"name": "DD-RSH-CAM supercell at one k-point, with the atoms held where r²SCAN left them after a search in PBEsol, and corrected for its size", "program": "VASP 6.6.1, with our DFT code for the band gap and the permittivities, and pydefect 0.10.1 for the correction"}, "notes": ["Charges from +2 to −2 were calculated, in a supercell of 64 atoms whose images lie 9.6 Å apart. There, at one mean-value k-point, away from Γ, VASP relaxed 16 defect structures with PBEsol, and then, with r²SCAN, the best at each charge that the defect held. A relaxation stops, often at its first step in the second functional, once it is predicted to gain under 4 meV more in the first or 8 meV in the second, and that gain is counted. One that runs out of steps may have up to 50 meV left. The size correction (after Kumagai and Oba) uses a static permittivity of 8.3 to 9.0 by axis.", "An electron that might trap itself beside it wasn't sought.", "The remaining notes are on the crystal's structure and ground state.", "The gap of an oxide of Zn, Cd, In or tetravalent Sn in r²SCAN is often half the real one."], "caution": "Some of these results are doubtful; see the notes after them.", "structure": {"cell": {"a": 6.163, "b": 5.35, "c": 5.011}, "sites": [["Zn", "2a", 0, 0.1536, 0], ["Zn", "4b", 0.2476, 0.3283, 0.4979], ["Be", "2a", 0, 0.8273, 0.4966], ["O", "2a", 0, 0.1199, 0.6066], ["O", "2a", 0, 0.8229, 0.1689], ["O", "4b", 0.2231, 0.6817, 0.6047]], "relaxed_in": "r²SCAN", "starting_structure": "a calculated one from the Alexandria database"}, "values": {"stable_charges": null, "transition_levels": null}, "ground_state": {"method": "r²SCAN", "program": "our DFT code", "energy_above_hull_meV_per_atom": 23, "magnetic_order": "none"}, "notes_on_the_results": {"notes": ["VASP then ran DD-RSH-CAM on three of the defect's structures and on the perfect cell, with the atoms held. Those are the states that were stable in r²SCAN or might become so, and the hybrid hasn't tested any other charge. The valence-band top is the perfect cell's highest level, moved by r²SCAN's step from its k-point to the true top, and the gap of 5.1 eV is DD-RSH-CAM's by our DFT code. DD-RSH-CAM's share of exact exchange falls from 100% at short range to 26% at long range, which is the inverse of the crystal's electronic permittivity, and is half way between at 0.3 Å.", "Its levels in DD-RSH-CAM aren't settled, since at a charge of +1 a carrier has a wide orbital, which in so small a cell gains up to 0.5 eV too much by exchange with itself.", "Counting from the valence-band top, the study from r²SCAN's energies, in HSE06's gap of 3.5 eV, has no level in the gap.", "These further numbers aren't settled. By DD-RSH-CAM's own states, at +2, +1 and 0, (+1/0) lies 0.37 eV above the valence-band top. The energy of so spread a hole depends on the cell. At its one k-point, the perfect crystal's highest filled level lies 0.12 eV below the valence-band top, and the hole gains up to 0.53 eV by exchange with itself.", "The remaining notes are on the crystal's structure and ground state.", "Learned potentials relaxed some other structures of this formula and put them higher, and DFT didn't calculate them, so one may still be lower."], "on_the_method": {"known_error": "This sort of defect wasn't checked systematically, but donors' levels deeper than 0.1 eV were 0.4 eV from measured ones on average, and anion vacancies' 0.2 eV."}}, "run_times": {"this_property": ["Our DFT code, r²SCAN DFPT permittivity and Born charges with their ground state (16 atoms, 96 k-points, further k-points of its own for the field's response): 24 s on 16 vCPUs (AMD EPYC).", "Our DFT code, RPA@r²SCAN dielectric matrix at one q-point with its ground state (16 atoms, 4 k-points, 689 empty bands, 150 eV screening cutoff): 19 s on 16 vCPUs (AMD EPYC).", "Our DFT code, DD-RSH-CAM single point (16 atoms, 64 k-points): 60 s on 16 vCPUs (AMD EPYC).", "Our DFT code, r²SCAN single point (16 atoms, 72 k-points): 12 s on 4 vCPUs (AMD EPYC).", "Our DFT code, HSE06 single point (16 atoms, 64 k-points): 37 s on 16 vCPUs (AMD EPYC).", "Our DFT code, r²SCAN single point with band energies (16 atoms, 108 k-points, bands at 4 k-points): 17 s on 4 vCPUs (AMD EPYC).", "Our DFT code, r²SCAN DFPT Γ-point phonons, permittivity and Born charges with their ground state (16 atoms, 96 k-points, further k-points of its own for the field's response): 62 s on 16 vCPUs (AMD EPYC).", "pydefect, finite-size charge corrections, 19 runs: 2 to 3 s each on 4 vCPUs (AMD EPYC), summing to 51 s.", "Its runs, timed or not, include those on the perfect crystal, and the semilocal search for the defect's structures."]}}